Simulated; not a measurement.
{"formula": "Ca2ZnAl2", "space_group": "C2/m", "property": "relaxed structure and formation energy", "method": {"name": "r²SCAN", "program": "dft", "known_error": "On alloys and other crystals with few anions or none in our tests, it missed measured formation enthalpies by 0.05 eV per atom and volumes by 1.5% on average. Its competing phases and elements may have used any of our builds. Put on one zero, their energies agreed within 0.13 meV per atom in nine of ten, but about one magnetic run in fifty ended in another state."}, "notes": ["A learned potential took the relaxation's first steps, and DFT finished it. No distortion of lower symmetry was looked for, except any that an order of spins or orbitals brings, so the crystal may be unstable against one.", "The hull is built from a list of measured and predicted phases of these elements, in the same method. Most of those were relaxed by a learned potential and then loosely by DFT, which in a few left the potential's cell as it was.", "The states at the Fermi level are averaged over about 0.1 eV.", "A label such as Ca1 counts that element's sites, in the structure's order.", "The formation energy is relative to fcc Ca, hcp Zn and fcc Al.", "Our list of phases has no other structure of this formula, so none was compared."], "values": {"formation_energy_eV_per_atom": -0.286, "energy_above_hull_meV_per_atom": 45, "cohesive_energy_eV_per_atom": 2.85, "band_gap_eV": 0.0, "states_at_fermi_level_per_eV_per_atom": 0.6, "unenhanced_sommerfeld_coefficient_mJ_per_K2_per_mol_of_atoms": 1.43, "density_g_per_cm3": 2.75, "volume_Å3_per_atom": 24.12, "magnetic_order": "none", "dimensions_of_bonding": 3, "is_polar": false, "nearest_neighbours_Å": {"Zn–Al": 2.61, "Ca–Al": 3.16}, "neighbours": {"Ca1": "7 Al at 3.16 to 3.37 Å, 4 Zn (2 at 3.20, 1 at 3.22 and 1 at 3.33 Å) and 4 Ca (1 at 3.80, 1 at 3.83 and 2 at 3.93 Å)", "Ca2": "6 Al at 3.19 to 3.27 Å, 2 Zn at 3.38 Å and 6 Ca at 3.76 to 3.93 Å", "Zn": "4 Al (2 at 2.61, 1 at 2.62 and 1 at 2.84 Å) and 6 Ca at 3.20 to 3.38 Å", "Al1": "3 Zn (2 at 2.61 and 1 at 2.84 Å), 1 Al at 2.80 Å and 6 Ca at 3.16 to 3.37 Å", "Al2": "1 Zn at 2.62 Å, 1 Al at 2.67 Å (Zn–Al–Al 118°) and 7 Ca at 3.19 to 3.27 Å"}, "shortest_distances_of_other_pairs_Å": {"Zn–Zn": 3.86}, "lowest_mixture_of_other_formulas": [{"formula": "Ca2Zn2Al", "space_group": "Immm", "share_of_atoms": 0.5, "formation_energy_eV_per_atom": -0.328, "structure_is_by_analogy": true}, {"formula": "Ca4Al5", "space_group": "P6_3/mmc", "share_of_atoms": 0.3, "formation_energy_eV_per_atom": -0.315, "structure_is_by_analogy": true}, {"formula": "CaAl2", "space_group": "Fd-3m", "share_of_atoms": 0.2, "formation_energy_eV_per_atom": -0.363, "structure_is_from": "the Materials Project"}], "energy_above_that_mixture_meV_per_atom": 45}, "structure": {"cell": {"a": 10.937, "b": 4.529, "c": 11.02, "beta": 117.88}, "sites": [["Ca", "4i", 0.0128, 0, 0.3341], ["Ca", "4i", 0.1931, 0, 0.1079], ["Zn", "4i", 0.2748, 0, 0.6515], ["Al", "4i", 0.3554, 0, 0.4412], ["Al", "4i", 0.4929, 0, 0.1176]], "relaxed_in": "r²SCAN", "before_relaxation": {"source": "a calculated one from the Alexandria database", "space_group": "C2/m", "cell": {"a": 10.993, "b": 4.55, "c": 11.026, "beta": 117.91}, "sites": [["Ca", "4i", 0.0115, 0, 0.3328], ["Ca", "4i", 0.1925, 0, 0.1073], ["Zn", "4i", 0.2753, 0, 0.6511], ["Al", "4i", 0.3569, 0, 0.4417], ["Al", "4i", 0.4911, 0, 0.1171]]}}, "notes_on_the_results": {"notes": ["No moments survive from a start with parallel spins."]}, "run_times": {"relaxation_and_ground_state": ["The learned potential PET-MAD, first guess at the structure, which DFT may not use (10 atoms): 12 s on 4 vCPUs (AMD EPYC).", "r²SCAN single point, 2 runs (10 atoms): 13 s (128 k-points, light settings) and 22 s (50 k-points, spin-polarised) on 4 vCPUs (AMD EPYC).", "r²SCAN single point, 2 runs (10 atoms): 7 s (128 k-points, spin-polarised, light settings) and 12 s (450 k-points) on 16 vCPUs (AMD EPYC).", "r²SCAN relaxation (10 atoms, 192 k-points, 6 steps): 13 s on 16 vCPUs (AMD EPYC).", "r²SCAN single point with band energies (10 atoms, 240 k-points, bands at 278 k-points): 14 s on 16 vCPUs (AMD EPYC).", "Together these used 15 vCPU-minutes."]}}